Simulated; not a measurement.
{"formula": "Tl2In3Br5", "space_group": "C2/m", "property": "relaxed structure and formation energy", "method": {"name": "r²SCAN+rVV10", "program": "our DFT code"}, "notes": ["The values with spin–orbit coupling rest on a further run, with no atom moved. All the others leave it out. In our tests on six compounds, our DFT code and VASP differed by 0.01 eV per atom on average in the coupling's effect on the formation energy.", "The hull is built from a list of measured and predicted phases of these elements, in the same method. Most of those were relaxed by a learned potential and then loosely by DFT, which in a few left the potential's cell as it was.", "Without spin–orbit coupling, which lowers free atoms of Tl, Pb, Bi and Po, the cohesive energy is too high.", "A label such as In1 counts that element's sites, in the structure's order.", "The formation energy is relative to hcp Tl, fcc In and solid Br₂.", "Our list of phases has no other structure of this formula, so none was compared.", "Without spin–orbit coupling, the gap in r²SCAN+rVV10 of a halide of Tl or Pb is typically about 10% too narrow."], "values": {"formation_energy_eV_per_atom": -0.767, "energy_above_hull_meV_per_atom": 60, "cohesive_energy_eV_per_atom": 2.77, "band_gap_eV": 1.53, "gap_is_direct": false, "least_direct_gap_eV": 1.54, "density_g_per_cm3": 5.4, "volume_Å3_per_atom": 35.47, "magnetic_order": "none", "formation_energy_with_spin_orbit_eV_per_atom": -0.728, "band_gap_with_spin_orbit_eV": 1.43, "least_direct_gap_with_spin_orbit_eV": 1.43, "dimensions_of_bonding": 3, "is_polar": false, "nearest_neighbours_Å": {"In–Br": 3.27, "Tl–Br": 3.3}, "neighbours": {"Tl": "6 Br at 3.30 Å [TlBr₆ octahedron]", "In1": "6 Br at 3.28 Å [InBr₆ octahedron]", "In2": "6 Br (2 at 3.27 and 4 at 3.28 Å) [InBr₆ octahedron]", "Br1": "4 In at 3.27 Å and 2 Tl at 3.30 Å", "Br2": "4 In at 3.28 Å and 2 Tl at 3.30 Å", "Br3": "3 In at 3.28 Å and 3 Tl at 3.30 Å"}, "lowest_mixture_of_other_formulas": [{"formula": "InBr", "space_group": "Cmcm", "share_of_atoms": 0.6, "formation_energy_eV_per_atom": -0.741, "structure_is_from": "the Materials Project"}, {"formula": "TlBr", "space_group": "Pm-3m", "share_of_atoms": 0.4, "formation_energy_eV_per_atom": -0.954, "structure_is_from": "the Materials Project"}], "energy_above_that_mixture_meV_per_atom": 60}, "structure": {"cell": {"a": 15.385, "b": 4.651, "c": 11.385, "beta": 119.46}, "sites": [["Tl", "4i", 0.2011, 1, 0.8009], ["In", "2a", 0, 1, 0], ["In", "4i", 0.3998, 1, 0.598], ["Br", "2c", 0, 1, 0.5], ["Br", "4i", 0.1985, 1, 0.3004], ["Br", "4i", 0.4019, 1, 0.1016]], "relaxed_in": "r²SCAN+rVV10", "before_relaxation": {"source": "a calculated one from the Alexandria database", "space_group": "P-1", "cell": {"a": 4.516, "b": 8.345, "c": 10.195, "alpha": 78.43, "beta": 85.93, "gamma": 77.42}, "sites": [["Tl", "2i", 0.1989, 0.3986, 0.2001], ["In", "1a", 0, 0, 0], ["In", "2i", 0.3981, 0.7991, 0.4009], ["Br", "1g", 0, 0.5, 0.5], ["Br", "2i", 0.2004, 0.9037, 0.6988], ["Br", "2i", 0.4032, 0.2975, 0.8992]]}}, "notes_on_the_results": {"notes": ["DFT reaches this structure both by itself and after a learned potential has taken the relaxation's first steps. No distortion of lower symmetry was looked for, except any that an order of spins or orbitals brings, so the crystal may be unstable against one.", "The crystal's relaxation began in space group P-1 with 10 atoms in the primitive cell, and ended within 0.03 Å of the higher symmetry of space group C2/m.", "Through its 6 Br, Tl shares edges with 4 Tl and 8 In, and corners with 1 Tl (Tl–Br–Tl 180°) and 5 In. Through its 6 Br, In1 shares edges with 6 Tl and 6 In, and corners with 4 Tl and 2 In (In–Br–In 179°). Through its 6 Br, In2 shares edges with 5 Tl and 7 In, and corners with 3 Tl and 3 In (In–Br–In 179 to 180°).", "No moments survive from a start with parallel spins.", "The band gap is indirect, from the zone-boundary point k = (0.5, 0.5, −0.5) to the zone-boundary point k = (0, 0, 0.5). The least direct gap lies at the zone-boundary point k = (0.5, 0.5, −0.5). Here k is in the reciprocal axes of the conventional cell."], "on_the_method": {"known_error": "On compounds with a large volume per atom in our tests, it missed measured formation enthalpies by 0.06 eV per atom and volumes by 1.7% on average. Its competing phases and elements may have used any of our builds. Put on one zero, their energies agreed within 0.13 meV per atom in nine of ten, but about one magnetic run in fifty ended in another state."}}, "run_times": {"relaxation_and_ground_state": ["The learned potential PET-MAD, first guess at the structure, which DFT may not use (10 atoms): 7 s on 4 vCPUs (AMD EPYC).", "Our DFT code, r²SCAN+rVV10 single point, 2 runs (10 atoms, 30 k-points, spin-polarised): 4 to 5 s each on 16 vCPUs.", "Our DFT code, r²SCAN+rVV10 single point (10 atoms, 24 k-points): 10 s on 4 vCPUs (Intel Xeon).", "Our DFT code, r²SCAN+rVV10 relaxation, 6 runs (10 atoms): from 4 s (24 k-points, 2 steps) to 13 s (20 k-points, 6 steps) on 16 vCPUs, summing to 50 s.", "Our DFT code, r²SCAN+rVV10 single point with band energies, 2 runs (10 atoms, 30 k-points): 9 s (bands at 59 k-points) and 11 s (bands at 110 k-points) on 16 vCPUs (Intel Xeon).", "Our DFT code, r²SCAN+rVV10+SOC single point with band energies (10 atoms, 24 k-points, bands at 8 k-points): 9 s on 16 vCPUs (Intel Xeon).", "Together these used 25 vCPU-minutes."]}}